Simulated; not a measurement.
{"formula": "La3ZnGaSe7", "space_group": "P6_3", "property": "point defect", "of": {"defect": "Zr on La's site"}, "method": {"name": "r²SCAN+rVV10 supercell at one k-point, searched from several starting structures in PBEsol, corrected for its size, and set against HSE06's band edges", "program": "VASP 6.6.1, with our DFT code for the band edges and the permittivity, and pydefect 0.10.1 for the correction"}, "notes": ["Charges from +1 to −3 were calculated, in a supercell of 48 atoms whose images lie 10.6 Å apart. There, at one mean-value k-point, away from Γ, VASP relaxed 21 defect structures with PBEsol, and then, with r²SCAN+rVV10, the best at each charge that the defect held. A relaxation stops, often at its first step in the second functional, once it is predicted to gain under 4 meV more in the first or 8 meV in the second, and that gain is counted. One that runs out of steps may have up to 50 meV left. The size correction (after Kumagai and Oba) uses a static permittivity of 15.5 to 16.6 by axis.", "Where Zr has a partly filled d or f shell, its levels are less sure, since r²SCAN misplaces such a shell. Much of the conduction-band bottom lies on La, whose 4f levels r²SCAN+rVV10 misplaces, so the defect's levels are less sure than usual.", "The remaining notes are on the crystal's structure and ground state.", "The gap in r²SCAN+rVV10 is typically 20 to 30% too narrow, by our tests."], "caution": "Some of these results are doubtful; see the notes after them.", "structure": {"cell": {"a": 10.616, "c": 6.366}, "sites": [["La", "6c", 0.1458, 0.3744, 0], ["Zn", "2a", 0, 0, 0.4359], ["Ga", "2b", "1/3", "2/3", 0.5872], ["Se", "2b", "1/3", "2/3", 0.2146], ["Se", "6c", 0.0934, 0.5736, 0.7328], ["Se", "6c", 0.1007, 0.2547, 0.4677]], "relaxed_in": "r²SCAN+rVV10", "starting_structure": "a guess, made by putting other elements into another crystal's structure, and relaxing or resizing it with learned potentials"}, "values": {"host_band_gap_eV": 2.45, "stable_charges": [1, 0, -2], "further_charges_may_be_stable": true, "transition_levels": [{"charges": "+1/0", "above_valence_band_eV": 1.5, "below_conduction_band_eV": 0.96}, {"charges": "0/-2", "above_valence_band_eV": 1.95, "below_conduction_band_eV": 0.5}], "formation_energy_with_fermi_level_at_valence_band_top_eV": {"+1": 0.46, "0": 1.96, "-1": 3.91, "-2": 5.85, "-3": 8.43}, "formation_energy_with_fermi_level_in_mid_gap_eV": 1.69, "growth_for_these_energies": {"favours_the_defect": "most", "chemical_potentials_from_elements_at_0_K_eV": {"Zr": -2.98, "La": -4.34}, "in_equilibrium_with": ["solid ZnSe from the Materials Project", "solid GaSe from the Materials Project", "solid La₂ZrSe₅ from the Materials Project"]}, "unpaired_electrons": {"+1": 0, "0": 1, "-2": 1}, "capture_of_a_carrier": {"charge_before": 0, "captures": "hole", "zero_phonon_line_eV": 1.5, "relaxation_energy_eV": 0.27, "mean_phonon_energy_meV": 20, "huang_rhys_factor": 13.2, "classical_barrier_to_nonradiative_capture_eV": 1.43, "emission_peak_if_radiative_eV": 1.23, "emission_width_at_300_K_eV": 0.28}}, "ground_state": {"method": "r²SCAN+rVV10", "program": "our DFT code", "energy_above_hull_meV_per_atom": 0, "magnetic_order": "none"}, "notes_on_the_results": {"notes": ["Aligned by the mean electrostatic potential, HSE06's valence-band top lies 0.23 eV below r²SCAN+rVV10's, and its conduction-band bottom 0.21 eV above r²SCAN+rVV10's, whose gap is 2.01 eV with the supercell's settings. Unless it is said below, a deep level stays put while those edges move, so its depth changes by that edge's shift.", "The level (0/−2) takes more than one electron at once, but there the charge −1 lies 0.01 eV higher, so near that a negative U isn't shown.", "At a charge of +1, it has 8 Se at 2.78 to 3.72 Å and 1 Zn at 3.42 Å, where La had 8 Se at 2.98 to 3.57 Å and 1 Zn at 3.49 Å. At a charge of 0, with one unpaired electron and 86% of the atoms' spin on one Zr, it has 7 Se at 2.85 to 3.06 Å and 1 Zn at 3.49 Å, where La had 8 Se at 2.98 to 3.57 Å and 1 Zn at 3.49 Å (of which 1 Se is now 3.78 Å away). At a charge of −2, with one unpaired electron and 84% of the atoms' spin on one Zr, it has 8 Se at 2.77 to 3.60 Å and 1 Zn at 3.46 Å, where La had 8 Se at 2.98 to 3.57 Å and 1 Zn at 3.49 Å.", "At a charge of 0 the defect can capture a hole from the valence-band top, which frees 1.50 eV. The atoms then move, by 2.6 amu^½ Å in mass-weighted distance, and give 0.27 eV to phonons, so the emission peaks at 1.23 eV. Of that relaxation, 0.12 eV is the correction for the cell's size, mostly for the ions' polarisation beyond it. The motion and its forces are only those within the cell. By the forces that set off that motion, the phonons' mean energy is 20 meV, and so the Huang–Rhys factor is 13. That makes the band 0.17 eV wide at half its height in the cold, and 0.28 eV at 300 K. The two states' parabolas cross 1.4 eV up, which is the classical barrier to capture without light. Any error in HSE06's gap passes into these energies. Stiff modes rule the phonons' mean energy, so the Huang–Rhys factor is a lower bound. In our tests in GaN, this method's emission peaks were 0.15 to 0.9 eV too low.", "Only the nearest neighbours are listed, so longer bonds may be left out. HSE06 often makes so wide a gap too narrow, by a few tenths of an eV or, in the widest, by over 2 eV, so levels may lie further from one edge or both than is given, and one just inside the true gap may be missed. The edges' error also passes into the formation energies of charged states, and of those with a shallow or localised carrier."], "on_the_method": {"known_error": "Twenty donors' levels were 0.15 eV from measured ones on average, but the seven deeper than 0.1 eV were 0.4 off and the worst 1.4; formation energies were 0.5 eV off for Schottky and Frenkel pairs, nearly all in halides, and a like calculation of neutral oxygen vacancies was 0.8 eV off."}}, "run_times": {"this_property": ["Our DFT code, r²SCAN single point (24 atoms, 36 k-points): 31 s on 4 vCPUs (AMD EPYC).", "Our DFT code, r²SCAN single point (24 atoms, 96 k-points): 16 s on 16 vCPUs (AMD EPYC).", "Our DFT code, r²SCAN single point with band energies, 2 runs (24 atoms, 36 k-points): 29 s (bands at 37 k-points) and 53 s (bands at 55 k-points) on 16 vCPUs (AMD EPYC).", "Our DFT code, r²SCAN single point with band energies, 2 runs (24 atoms): 40 s (36 k-points, bands at 6 k-points) and 63 s (45 k-points, bands at 4 k-points) on 4 vCPUs.", "Our DFT code, HSE06 single point with band energies (24 atoms, 36 k-points, bands at 3 k-points): 8.3 min on 32 vCPUs (Intel Xeon).", "Our DFT code, r²SCAN DFPT Γ-point phonons, permittivity and Born charges with their ground state (24 atoms, 45 k-points, further k-points of its own for the field's response): 7.8 min on 16 vCPUs (Intel Xeon).", "pydefect, finite-size charge corrections, 24 runs: 2 to 3 s each on 4 vCPUs (AMD EPYC), summing to 51 s.", "Its runs, timed or not, include those on the perfect crystal, and any on an element, but not those behind its hull of competing phases."]}}